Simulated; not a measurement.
{"formula": "AuI", "space_group": "P4_2/ncm", "property": "relaxed structure and ground state", "method": {"name": "rev-vdW-DF2", "program": "VASP 6.6.1", "in_general": "The crystal is relaxed with density functional theory in VASP, a plane-wave PAW code, using rev-vdW-DF2, a nonlocal van der Waals functional, with spin. DFT starts from a learned potential's guess (PET-MAD or PET-OMat) where that lies near the starting structure, and from the starting structure too where the guess goes far. A few collinear magnetic orders are tried wherever a moment survives, and the relaxation keeps the starting symmetry unless such an order lowers it. All this is at 0 K, for perfectly ordered crystals, without zero-point energy, spin–orbit coupling or a Hubbard U. VASP gives the energies, forces and stresses, and our own optimiser moves the atoms and the cell, with the stress corrected for the finite cutoff.", "caveats": ["Spin–orbit coupling, which is left out, may narrow this gap. In our tests on 207 iodides, pooled over methods from PBE and r²SCAN to hybrids and G₀W₀, it took 0.2 eV off the gap in the median, and up to 0.5."]}, "structure": {"origin_choice": 2, "cell": {"a": 4.285, "c": 14.039}, "sites": [["Au", "4c", 0, 0, 0.5], ["I", "4e", 0.25, 0.25, 0.1546]], "relaxed_in": "rev-vdW-DF2", "starting_structure": "a measured one from the Crystallography Open Database", "before_relaxation": {"space_group": "P4_2/ncm", "origin_choice": 2, "cell": {"a": 4.35, "c": 13.73}, "sites": [["Au", "4c", 0, 0, 0.5], ["I", "4e", 0.25, 0.25, 0.153]]}}, "values": {"volume_Å3_per_atom": 32.22, "density_g_per_cm3": 8.35, "formation_energy_eV_per_atom": -0.003, "band_gap_eV": 1.3, "least_direct_gap_eV": 1.56, "magnetic_order": "none"}, "measured": ["Measured at an unlisted temperature: a = 4.350 Å and c = 13.730 Å (Wyckoff, Crystal Structures, volume 1, 1963; COD 9008986). The relaxed volume is 0.8% smaller. In the measured cell, the relaxed fractional coordinates put every atom within 0.03 Å of its measured place."], "notes_on_the_results": {"notes": ["Relaxed AuI: space group P4_2/ncm, 8 atoms in the primitive cell, 32.22 Å³ per atom, 8.35 g/cm³", "Neighbours: Au has 2 I at 2.65 Å (180° apart) and 4 Au at 3.03 Å. I has 2 Au at 2.65 Å (70° apart).", "The strongest bonds, judged by their lengths, form layers, and the shortest contact between those is I–I at 4.04 Å.", "Formation energy: −0.003 eV per atom, from fcc Au (space group Fm-3m) and solid I₂ (space group Cmce).", "Magnetism: no moments survive from a start with parallel spins.", "Band gap (rev-vdW-DF2): 1.30 eV, indirect, from Γ to a point near k = (0.47, 0, 0). The least direct gap is 1.56 eV, at Γ. Spin–orbit coupling, which is left out, may narrow this gap. In our tests on 207 iodides, pooled over methods from PBE and r²SCAN to hybrids and G₀W₀, it took 0.2 eV off the gap in the median, and up to 0.5. Here k is in the reciprocal axes of the conventional cell."]}, "run_times": {"this_calculation": ["VASP, rev-vdW-DF2 single point (8 atoms, 18 k-points, spin-polarised, light settings): 29 s on 16 vCPUs (AMD EPYC).", "The learned potential PET-OMat, finite-difference Hessian to precondition DFT's relaxation, 2 runs (8 atoms): 8 to 9 s each on 4 vCPUs (Intel Xeon).", "VASP, rev-vdW-DF2 relaxation, 2 runs (8 atoms): 2.3 min (18 k-points, 5 steps) and 2.5 min (100 k-points, 3 steps) on 16 vCPUs (AMD EPYC).", "VASP, rev-vdW-DF2 single point with band energies (8 atoms, 32 k-points, bands at 75 k-points): 1.8 min on 16 vCPUs (AMD EPYC).", "Together these used 1.9 vCPU-hours."]}}